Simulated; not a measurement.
{"formula": "Ni2CuSb", "space_group": "I4/mmm", "property": "electric field gradients and quadrupole couplings", "method": {"name": "r²SCAN", "program": "our DFT code", "known_error": "In our tests on 74 crystals, 83 quadrupole couplings of various elements lay typically 10% from the measured ones, and within 25% four times in five, though small ones can be far off."}, "notes": ["The gradients are for atoms at rest. Vzz is the tensor's principal value of largest size. A coupling is the size of eQVzz/h, for the isotope's tabulated quadrupole moment Q (Stone, IAEA, INDC(NDS)-0833, 2021).", "Spin–orbit coupling is left out, which can move the gradients at and beside Sb. In our tests it moved some heavy elements' by next to nothing, and Bi's in Bi₂Se₃ by over half.", "The gradient at Ni is less sure than the known error says. In our repeats of gradients over 0.3 × 10²¹ V/m² that passed our other checks, our DFT code's and VASP's sizes differed by over a quarter at 17 of 48 sites of Ni and 12 of 44 of Ir, against 4% of all others."], "caution": "Some of these results are doubtful; see the notes after them.", "values": {"sites": {"Ni": {"Vzz_1e21_V_per_m2": -0.19, "asymmetry": 0.0, "Vzz_axis": "along c", "isotope": "61Ni", "quadrupole_coupling_size_MHz": 0.728, "highest_NQR_line_MHz": 0.364}, "Cu": {"Vzz_1e21_V_per_m2": 0.03}, "Sb": {"Vzz_1e21_V_per_m2": 0.0}}}, "structure": {"cell": {"a": 4.203, "c": 5.886}, "sites": [["Ni", "4d", 0, 0.5, 0.25], ["Cu", "2a", 0, 0, 0], ["Sb", "2b", 0, 0, 0.5]], "relaxed_in": "r²SCAN", "starting_structure": "a calculated one from the Alexandria database"}, "ground_state": {"method": "r²SCAN", "program": "our DFT code", "energy_above_hull_meV_per_atom": 67, "magnetic_order": "none"}, "notes_on_the_results": {"notes": ["By Löwdin's projections, Ni's d orbitals hold 9.04 electrons, and dxy + dx²−y² − (dxz + dyz)/2 − dz² is 0.00, with z along the axis of Vzz. These counts move charge from anions to cations, so they compare only between sites with like neighbours, and to about 0.03 electron. A positive imbalance makes Vzz more positive, but uneven p orbitals, which aren't counted, often outweigh it.", "At Sb, Vzz is under 0.005 in size, and is counted as zero.", "At Cu, a coarser mesh of k-points may change the gradient by up to a quarter, or by 0.04 × 10²¹ V/m² where it is small.", "At Cu the asymmetry comes out as 0.00, and 63Cu's coupling and highest NQR line as 0.172 and 0.086 MHz. Only Vzz is given as a value, and it shows only that the gradient is near zero, since in a metal so small a one may be mostly the k-mesh's noise.", "The remaining notes are on the crystal's structure and ground state.", "The crystal's structure is within 0.1 Å of space group Fm-3m."]}, "run_times": {"this_property": ["Our DFT code, r²SCAN single point with electric field gradients (4 atoms, 27×27×27 k-mesh): 26 s on 16 vCPUs (Intel Xeon).", "Our DFT code, r²SCAN single point with electric field gradients (4 atoms, 20×20×20 k-mesh): 47 s on 4 vCPUs (Intel Xeon).", "Our DFT code, r²SCAN single point (4 atoms, 4,000 k-points): 38 s on 4 vCPUs (Intel Xeon).", "Together these used 13 vCPU-minutes."]}}